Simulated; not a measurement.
{"formula": "La2PtSi3", "space_group": "P6/mmm", "property": "electric field gradients and quadrupole couplings", "method": {"name": "r²SCAN", "program": "dft", "known_error": "These runs use's own PAW data, which differ from the ground state's."}, "notes": ["The gradients are for atoms at rest. Vzz is the tensor's principal value of largest size. A coupling is the size of eQVzz/h, for the isotope's tabulated quadrupole moment Q (Stone, IAEA, INDC(NDS)-0833, 2021). A site's number counts its element's sites in the structure's order.", "Spin–orbit coupling is left out, which can move the gradients at and beside Pt. In our tests it moved some heavy elements' by next to nothing, and Bi's in Bi₂Se₃ by over half.", "We haven't compared a gradient at Pt with measurement, so the known error doesn't cover it."], "caution": "Some of these results are doubtful; see the notes after them.", "structure": {"cell": {"a": 8.281, "c": 4.447}, "sites": [["La", "1a", 0, 0, 0], ["La", "3f", 0.5, 0, 0], ["Pt", "2d", "1/3", "2/3", 0.5], ["Si", "6m", 0.166, 0.332, 0.5]], "relaxed_in": "r²SCAN", "starting_structure": "a calculated one, made by putting other elements into a structure from the Materials Project or the Crystallography Open Database and relaxing it with the learned potential PET-OMat"}, "values": {"sites": {"La1": {"Vzz_1e21_V_per_m2": 2.28, "asymmetry": 0.0, "isotope": "139La", "quadrupole_coupling_size_MHz": 11.4, "highest_NQR_line_MHz": 2.44}, "La2": {"Vzz_1e21_V_per_m2": 6.39, "asymmetry": 0.36, "isotope": "139La", "quadrupole_coupling_size_MHz": 31.8, "highest_NQR_line_MHz": 6.73}, "Pt": {"Vzz_1e21_V_per_m2": 30.6, "asymmetry": 0.0, "Vzz_axis": "along c"}, "Si": {"Vzz_1e21_V_per_m2": 2.05, "asymmetry": 0.08}}}, "ground_state": {"method": "r²SCAN", "program": "dft", "energy_above_hull_meV_per_atom": 0, "magnetic_order": "none"}, "notes_on_the_results": {"notes": ["By Löwdin's projections in the DFT code, Pt's d orbitals hold 8.99 electrons, and dxy + dx²−y² − (dxz + dyz)/2 − dz² is −0.11, with z along the axis of Vzz. These counts move charge from anions to cations, so they compare only between sites with like neighbours, and to about 0.03 electron. A positive imbalance makes Vzz more positive, but uneven p orbitals, which aren't counted, often outweigh it.", "The gradient at Pt is what is left of large parts that cancel.", "At La1, La2 and Si, a coarser mesh of k-points may change the gradient by up to a quarter, or by 0.04 × 10²¹ V/m² where it is small."]}, "run_times": {"this_property": ["r²SCAN single point with electric field gradients (12 atoms, 896 k-points): 30 s on 4 vCPUs (Intel Xeon).", "r²SCAN single point with electric field gradients on a coarser k-mesh as a check (12 atoms, 396 k-points): 28 s on 4 vCPUs (Intel Xeon).", "r²SCAN single point (12 atoms, 396 k-points): 26 s on 4 vCPUs (AMD EPYC).", "Together these used 5.6 vCPU-minutes."]}}